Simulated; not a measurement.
{"formula": "Bi2W2O9", "space_group": "Pbcn", "property": "point defect", "of": {"defect": "W vacancy"}, "method": {"name": "r²SCAN supercell at one k-point, searched from several starting structures in PBEsol, relaxed in VASP, given its energies by single points in our DFT code, corrected for its size, and set against HSE06's band edges", "program": "VASP 6.6.1 for the supercells' structures, with our DFT code for their energies, our DFT code for the band edges and the permittivity, and pydefect 0.10.1 for the correction", "known_error": "This sort of defect wasn't checked systematically, but donors' levels deeper than 0.1 eV were 0.4 eV from measured ones on average, and anion vacancies' 0.6 eV; formation energies were 0.5 eV off for Schottky and Frenkel pairs, nearly all in halides, and a like calculation of neutral oxygen vacancies was 0.8 eV off. All those tests but the oxygen vacancies' had VASP's energies for the supercells, and not our DFT code's. The cells weren't relaxed again in our DFT code, which would usually change the energies only slightly. A capture's relaxation and emission peak are more sensitive to that."}, "notes": ["Charges from +4 to −6 were calculated, in a supercell of 208 atoms whose images lie 10.9 Å apart. There, at one mean-value k-point, away from Γ, VASP relaxed 105 defect structures with PBEsol, and then, with r²SCAN, the best at each charge that the defect held. A relaxation stops, often at its first step in the second functional, once it is predicted to gain under 4 meV more in the first or 8 meV in the second, and that gain is counted. One that runs out of steps may have up to 50 meV left. The size correction (after Kumagai and Oba) uses a static permittivity of 31 to 56 by axis."], "caution": "Some of these results are doubtful; see the notes after them.", "structure": {"cell": {"a": 23.837, "b": 5.437, "c": 5.458}, "sites": [["Bi", "8d", 0.1963, 0.2282, 0.134], ["W", "8d", 0.0764, 0.2543, 0.6666], ["O", "4c", 0, 0.6911, 0.25], ["O", "8d", 0.0655, 0.0423, 0.4256], ["O", "8d", 0.0879, 0.4695, 0.9937], ["O", "8d", 0.1514, 0.1809, 0.7269], ["O", "8d", 0.2498, 0.0121, 0.414]], "relaxed_in": "r²SCAN", "starting_structure": "a measured one from the Crystallography Open Database"}, "values": {"host_band_gap_eV": 3.57, "stable_charges": null, "transition_levels": [{"charges": "+2/+1", "above_valence_band_eV": null, "below_conduction_band_eV": null}, {"charges": "+1/0", "above_valence_band_eV": null, "below_conduction_band_eV": null}, {"charges": "0/-1", "above_valence_band_eV": null, "below_conduction_band_eV": null}, {"charges": "-1/-2", "above_valence_band_eV": null, "below_conduction_band_eV": null}, {"charges": "-2/-3", "above_valence_band_eV": null, "below_conduction_band_eV": null}, {"charges": "-3/-4", "above_valence_band_eV": null, "below_conduction_band_eV": null}, {"charges": "-4/-6", "above_valence_band_eV": null, "below_conduction_band_eV": null}], "formation_energy_with_fermi_level_at_valence_band_top_eV": {"+2": null, "+1": 6.38, "0": null, "-1": 8.56, "-2": null, "-3": 12.35, "-4": null, "-5": null, "-6": null}, "formation_energy_with_fermi_level_in_mid_gap_eV": null, "growth_for_these_energies": {"favours_the_defect": "most", "chemical_potentials_from_elements_at_0_K_eV": {"W": -6.01}, "in_equilibrium_with": ["O₂ gas at 1000 K and 1 bar", "solid Bi₂WO₆ from the Materials Project"]}, "opposite_growth": {"chemical_potentials_from_elements_at_0_K_eV": {"W": -1.91}, "in_equilibrium_with": ["elemental Bi", "solid W₉O₂₆ (structure by analogy)"], "adds_to_formation_energy_eV": 4.11}, "unpaired_electrons": {"+2": 0, "+1": 1, "0": 0, "-1": 1, "-2": 0, "-3": 1, "-4": null, "-6": null}}, "ground_state": {"method": "r²SCAN", "program": "our DFT code", "energy_above_hull_meV_per_atom": 0, "magnetic_order": "none"}, "notes_on_the_results": {"notes": ["Aligned by the mean electrostatic potential, HSE06's valence-band top lies 0.51 eV below r²SCAN's, and its conduction-band bottom 0.33 eV above r²SCAN's, whose gap is 2.73 eV with the supercell's settings. These values leave out spin–orbit coupling, which narrows the ground state's gap by 0.09 eV. Unless it is said below, a deep level stays put while those edges move, so its depth changes by that edge's shift.", "The formation energies and levels are from single points in our DFT code with r²SCAN, at the same k-point, on the structures that VASP relaxed: the perfect cell's and the defect's at charges of +4, +3, +2, +1, 0, −1, −2, −3, −4, −5 and −6. The elements' energies are our DFT code's too, as the chemical potentials are. The structures, the spins, the orbitals that decide which states count and the relaxation that follows a capture are VASP's. So are r²SCAN's own gap and band edges above, and the energy by which the perfect crystal traps a carrier, which therefore compares only roughly with the energies here.", "At a charge of −6, its 5 nearest O (at first 1.77 to 2.15 Å away) move by 0.2 to 0.4 Å outwards. At a charge of −3, with one unpaired electron and 89% of the atoms' spin on two O, one O atom nearby moves 1.2 Å, and then has 1 O at 1.34 Å. At a charge of −1, with one unpaired electron and 92% of the atoms' spin on three O, one O atom nearby moves 1.8 Å, into the empty site, and then has 2 O at 1.36 Å. At a charge of +1, with one unpaired electron and 93% of the atoms' spin on three O, one O atom nearby moves 1.9 Å, into the empty site, and then has 2 O at 1.35 Å, and 5 atoms have between them formed 3 O–O bonds of 1.35 to 1.42 Å. At a charge of +3, with one unpaired electron and 85% of the atoms' spin on two O, one O atom nearby moves 2.8 Å, into the empty site, and then has 1 O at 1.32 Å, while one other O atom moves 1.7 Å away from the site, and 6 atoms have between them formed 3 O–O bonds of 1.28 to 1.47 Å.", "At a charge of +2 it or the atoms near it can rearrange, but the best such structure that was found misses being stable by 0.56 eV where it comes nearest: one O atom nearby moves 2.0 Å, into the empty site, and then has 2 O at 1.38 to 1.43 Å, while one other O atom moves 1.2 Å, and 6 atoms have between them formed 4 O–O bonds of 1.38 to 1.52 Å.", "At a charge of −2 and −4 at least one starting structure didn't settle, or rearranged the whole cell, and is left out. At a charge of −4 or above, the vacancy's holes can bond the anions around it in many ways. So further starting structures brought those anions together, or moved one towards the empty site. The most promising new structures, if any, were also relaxed in r²SCAN, and count where it finds them clearly lower. A still lower one isn't ruled out. At a charge of −6 the correction for the cell's size is 1.5 eV. It takes the charge as a point, and hasn't been tested here at so high a charge, so what rests on that state is less sure than usual.", "At a charge of +3, but for the move of the valence-band top to HSE06's, holes are bound hardly more deeply than in the perfect crystal, if at all, and may lie on the host. So that charge isn't counted. The closed shell at a charge of +2 came out unstable beside a stable open one, from whose structure it wasn't started. So a lower form or spin of it may have been missed, and its energy and levels aren't settled. The closed shell at a charge of 0 came out unstable beside a stable open one, from whose structure it wasn't started. So a lower form or spin of it may have been missed, and its energy and levels aren't settled. The closed shell at a charge of −2 came out unstable beside a stable open one, from whose structure it wasn't started. So a lower form or spin of it may have been missed, and its energy and levels aren't settled. The closed shell at a charge of −4 came out unstable beside a stable open one, from whose structure it wasn't started. So a lower form or spin of it may have been missed, and its energy and levels aren't settled. That charge may be the lowest in mid-gap, so the energy there isn't settled. A separate search, for the crystal's neutral vacancies, which our DFT code relaxed from a learned potential's guesses, found this defect lower, with a formation energy at the valence-band top of 7.28 eV at a charge of 0. So which charges are stable isn't settled, nor is any level or energy that this undercuts. Whether a charge more positive than +2 is stable isn't known, since that turns on an energy that this method can't give.", "O₂ is taken as no richer than at 1000 K and 1 bar, and all else is at 0 K. With the Fermi level near enough to the conduction-band bottom its energy is below zero, so it would form until it had pushed the Fermi level back.", "Its structure at a charge of 0, −2 and −4 isn't described here, and may differ by bonds that are broken or made. Only the nearest neighbours are listed, so longer bonds may be left out. In such a compound of Bi and W, HSE06's gap may be too wide as well as too narrow, and the levels' depths err with it. The edges' error also passes into the formation energies of charged states, and of those with a shallow or localised carrier.", "Separate calculations, on this crystal or similar ones, suggest that, at a charge of −4, −5 or −6, the vacancy may have a lower structure than this search found, in which an atom of another element has left its own site for the empty one. So the values that this is estimated to change most aren't given, and others may be off by some tenths of an eV. The other values and notes are for the structures that were found, which may persist behind a barrier that wasn't calculated.", "The remaining notes are on the crystal's structure and ground state.", "Without spin–orbit coupling, a wide gap in r²SCAN of an oxide of Bi is typically within about 10% of the measured edge of absorption."]}, "run_times": {"this_property": ["Our DFT code, r²SCAN single point, 8 runs: from 34 s (52 atoms, 18 k-points) to 9.2 min (207 atoms, 1 k-point, charged cell) on 4 vCPUs, summing to 31 min.", "Our DFT code, r²SCAN single point, 5 runs (207 atoms, 1 k-point, spin-polarised, charged cell): 94 s to 4.8 min each on 16 vCPUs (Intel Xeon), summing to 13 min.", "Our DFT code, HSE06 single point with band energies (52 atoms, 18 k-points, bands at 4 k-points): 5.3 min on 32 vCPUs (AMD EPYC).", "Our DFT code, r²SCAN single point with band energies (52 atoms, 30 k-points, bands at 4 k-points): 18 s on 16 vCPUs (AMD EPYC).", "Our DFT code, r²SCAN DFPT Γ-point phonons, permittivity and Born charges with their ground state (52 atoms, 24 k-points, further k-points of its own for the field's response): 6.8 min on 16 vCPUs (AMD EPYC).", "pydefect, finite-size charge corrections, 110 runs: 3 to 6 s each on 4 vCPUs, summing to 7.2 min.", "Its runs, timed or not, include those on the perfect crystal, and any on an element, but not those behind its hull of competing phases."]}}